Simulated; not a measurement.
{"material": "amorphous SiO₂/largely crystalline HfO₂ with an oxide layer of 75% Zr and 25% Gd", "family": "dipole layers between amorphous silica and largely crystalline hafnia", "design": {"dopant": "Gd", "codopant": "Zr", "share": 75}, "added_cations_1e14_per_cm2": {"Gd": 1.81, "Zr": 5.44}, "method": "Learned potentials made this structure. NEP89 quenched the two films, and PET-MAD relaxed them, and then, with every mass set to 25 u, melted the middle of the stack at 5000 K, held it at 3200 K for 4.5 ps, cooled it to 1400 K in 9 ps and then to 100 K, and relaxed it. r²SCAN in VASP at 420 eV (PAW, Γ point, dipole correction) then relaxed it for up to 12 steps, towards 0.12 eV/Å. Atoms tagged 0 stayed where the potentials put them, and those tagged 2 moved as one body. A threshold shift is the vacuum step of a blank, which is the same stack with a layer of HfO₂, less this stack's. The learned potential is poor for open 4f shells, so it melted Y in place of Gd, and only the DFT relaxation tells the two apart. There Gd is trivalent, with its 4f electrons held in the core, so their levels are left out of the gap. Our DFT code has no PAW file of Eu, Gd or Yb with 4f in the core, so VASP calculated these cells. The undoped ones are our DFT code's.", "check_against_measurements": "This method missed its check: for six elements, differences between mean shifts were 0.32 V off, where 0.25 was allowed and predicting no change gives 0.44. That supports a large change's direction, and not its size. The other quantities are unchecked. Measured with Gd alone, in other stacks: about −0.35 V from a cap of unknown dose, though +0.11 V without the gate's silicon overlayer (Caraveo-Frescas et al., Applied Physics Letters, 2012). No measured shift was compared for Zr.", "limits": "There is no silicon channel, gate metal or fixed charge, and the layer was put at the interface by hand. The potentials have no explicit long-range electrostatics. PET-MAD's energies favour large dipoles more than r²SCAN's do, so it probably exaggerates differences between layers. The slab's free faces can set its gap. The melt's height is fixed by an assumed volume for each oxide, which the added thickness mostly repeats.", "note": "This is one small glass. Its step scatters from glass to glass by 0.6 to 1.2 V, depending on the layer, so only the mean of many is a prediction. A state's shares are of its weight inside VASP's PAW spheres, and another division would give other shares.", "zero_of_the_shifts": "The blank only adds HfO₂ to HfO₂, which should shift nothing, yet its vacuum step lies 0.26 ± 0.05 V from that of the stack with no layer, for an unknown cause. So the zero of these shifts is unsure by about that much, and those from the blank were mostly more negative than the measured ones. This layer's mean shift is negative from the blank and positive from the stack with no layer, so the calculation doesn't show which way it moves a threshold.", "threshold_shift_of_all_cells_V": {"mean": -0.094, "standard_error": 0.072, "cells": 128, "mean_from_the_stack_with_no_layer": 0.171}, "r2SCAN": {"vacuum_step_hafnia_less_silica_eV": -1.16, "slab_gap_eV": 4.047, "highest_filled_state_shares": {"O": 0.94, "Si": 0.0, "Hf": 0.06, "Zr": 0.0, "Gd": 0.0}, "lowest_empty_state_shares": {"O": 0.13, "Si": 0.0, "Hf": 0.34, "Zr": 0.44, "Gd": 0.09}, "threshold_shift_V": -0.698, "largest_force_left_eV_per_angstrom": 0.145, "dopants": {"Gd": {"effective_coordination_number": 5.56, "oxygen_bond_angstrom": 2.301, "share_of_its_oxygens_on_Si": 0.17, "share_of_its_oxygens_on_Hf": 0.67}, "Zr": {"effective_coordination_number": 5.37, "oxygen_bond_angstrom": 2.084, "share_of_its_oxygens_on_Si": 0.31, "share_of_its_oxygens_on_Hf": 0.58}}, "Si_O_Si_bridges": 44, "oxygens_on_one_Si": 8, "O_O_bonds": 0}, "structure_from_the_learned_potentials": {"cell_angstrom": [10.5, 10.5, 29.0], "elements": "O O Si O Si O O O O O Si Si O O O O O O O Si O O Si O O O O O Si O O O O Si O Si O Si O O Si O O O Si O O O Si O Si Si Si Si Si O O O O O O O O O Si Si Si Si O Si O Si Hf O O O Hf Hf O O O O O O Hf Hf O O O O O O O O O O O O O O O Hf Hf O O Hf Hf O O Hf Hf O O O Hf O O Hf Hf Hf O Hf O O O O O Hf O O Hf Hf O Hf O O O O Hf Hf O O Hf Hf O O Zr O O O Gd Zr Gd O Zr O O O Zr O O O O Zr O Zr O", "tags": "00010011011110000011101100110101000001010110010010111111110011111000000011221221212122212111122122222211211112222122112211212112221121111212111211111111111111111111111", "positions_angstrom": [[3.497, 2.172, 6.098], [4.709, 10.22, 8.425], [0.591, 2.062, 8.46], [7.244, 2.404, 9.064], [2.102, 1.363, 6.108], [1.678, 7.81, 5.0], [2.927, 4.758, 18.213], [4.919, 5.168, 12.934], [9.574, 1.588, 8.116], [8.616, 0.4, 10.294], [6.936, 3.9, 9.485], [8.534, 5.455, 11.232], [5.808, 4.0, 10.638], [1.025, 2.388, 5.443], [9.637, 4.157, 6.191], [4.038, 8.484, 5.652], [7.383, 0.137, 8.067], [5.687, 0.768, 6.258], [6.76, 9.57, 11.561], [5.521, 5.382, 11.448], [9.532, 6.478, 10.46], [10.448, 8.305, 8.733], [4.372, 1.023, 9.345], [8.36, 4.297, 10.129], [1.365, 6.654, 7.381], [8.922, 6.267, 7.812], [8.056, 8.336, 9.581], [2.337, 7.705, 9.642], [2.509, 8.99, 5.758], [0.932, 10.176, 11.4], [2.26, 10.498, 5.233], [2.873, 0.593, 9.788], [4.19, 7.248, 8.029], [8.236, 1.189, 8.935], [9.948, 6.637, 5.465], [6.011, 10.142, 7.399], [7.526, 5.428, 5.771], [3.942, 7.42, 9.65], [5.747, 3.474, 6.173], [2.568, 1.498, 12.174], [4.978, 2.168, 6.713], [0.921, 8.005, 13.01], [9.147, 4.822, 12.579], [4.911, 2.234, 8.356], [9.001, 5.64, 6.32], [5.382, 7.831, 13.017], [5.216, 6.1, 6.133], [1.629, 1.094, 7.657], [10.064, 4.113, 13.702], [0.963, 3.523, 7.82], [5.304, 8.993, 11.928], [9.218, 7.293, 9.076], [4.248, 1.24, 12.257], [1.732, 0.941, 10.853], [0.159, 9.33, 12.558], [4.438, 6.121, 10.471], [4.622, 8.611, 10.508], [9.263, 3.945, 15.147], [6.573, 4.87, 8.226], [2.074, 9.091, 7.311], [4.465, 10.192, 12.623], [4.973, 1.428, 10.807], [0.804, 2.014, 10.072], [4.608, 2.237, 13.439], [8.164, 9.422, 10.808], [6.244, 4.941, 6.619], [4.938, 7.596, 6.661], [1.471, 7.997, 8.306], [6.199, 8.6, 6.933], [1.042, 6.544, 5.782], [1.518, 5.007, 5.498], [0.704, 3.779, 6.218], [9.732, 9.228, 19.84], [4.489, 5.29, 20.231], [6.41, 6.519, 22.185], [9.91, 3.996, 21.995], [8.233, 6.498, 18.779], [8.16, 5.404, 22.477], [8.156, 9.283, 23.93], [8.006, 0.085, 20.285], [6.41, 3.995, 21.993], [8.365, 5.331, 20.382], [2.91, 6.519, 22.186], [2.724, 10.289, 17.767], [4.659, 5.405, 22.477], [1.158, 0.156, 22.462], [8.163, 6.844, 23.997], [7.868, 7.983, 17.434], [9.909, 1.276, 22.177], [4.996, 2.626, 19.524], [8.07, 8.041, 20.126], [0.225, 2.739, 18.414], [0.93, 5.941, 16.644], [4.657, 9.284, 23.934], [4.66, 6.844, 24.0], [1.214, 4.97, 20.15], [6.407, 9.247, 21.981], [4.658, 4.03, 23.946], [9.91, 6.522, 22.175], [4.657, 1.588, 23.991], [9.91, 9.25, 21.979], [6.41, 7.994, 23.567], [7.343, 8.154, 15.631], [4.785, 10.457, 20.348], [2.91, 9.245, 21.98], [9.981, 9.811, 15.891], [9.797, 3.978, 19.823], [2.558, 1.956, 19.229], [2.394, 2.921, 15.403], [1.158, 5.404, 22.476], [9.91, 7.992, 23.562], [1.16, 4.03, 23.947], [1.159, 1.588, 23.993], [2.909, 10.473, 14.882], [2.91, 7.993, 23.568], [2.909, 1.271, 22.175], [9.375, 4.971, 18.002], [4.168, 0.882, 18.664], [9.91, 2.738, 23.575], [6.409, 2.737, 23.573], [7.901, 10.235, 15.676], [1.0, 0.88, 18.341], [8.158, 4.03, 23.949], [3.112, 7.394, 17.914], [2.908, 3.995, 21.992], [6.23, 0.173, 18.357], [5.484, 7.676, 19.133], [4.658, 0.155, 22.461], [1.155, 6.843, 23.997], [6.409, 1.272, 22.179], [6.933, 1.879, 19.728], [3.169, 3.765, 19.93], [8.159, 1.588, 23.995], [6.387, 9.175, 19.9], [0.788, 0.025, 20.167], [8.514, 2.642, 20.357], [10.421, 7.482, 19.095], [1.158, 9.283, 23.933], [1.497, 6.387, 18.426], [8.159, 0.158, 22.462], [0.078, 10.32, 13.897], [1.146, 8.679, 16.137], [6.757, 1.153, 16.562], [2.909, 2.737, 23.571], [4.721, 1.52, 16.725], [7.501, 2.438, 17.835], [3.212, 8.972, 16.118], [7.036, 6.078, 11.511], [0.733, 5.154, 14.139], [6.921, 6.302, 15.027], [0.539, 3.807, 16.472], [4.436, 3.0, 15.267], [7.401, 4.453, 16.216], [9.205, 8.98, 11.963], [0.884, 7.053, 14.768], [4.826, 4.87, 15.897], [0.248, 2.687, 13.417], [6.542, 2.678, 15.314], [4.886, 6.513, 14.453], [0.515, 1.148, 16.156], [6.632, 5.492, 17.998], [2.983, 7.223, 14.917], [9.374, 8.006, 15.067], [1.547, 1.361, 14.34], [9.881, 10.113, 17.972], [4.714, 6.047, 18.369], [5.255, 8.354, 15.824]]}, "structure_after_r2SCAN": {"cell_angstrom": [10.5, 10.5, 29.0], "elements": "O O Si O Si O O O O O Si Si O O O O O O O Si O O Si O O O O O Si O O O O Si O Si O Si O O Si O O O Si O O O Si O Si Si Si Si Si O O O O O O O O O Si Si Si Si O Si O Si Hf O O O Hf Hf O O O O O O Hf Hf O O O O O O O O O O O O O O O Hf Hf O O Hf Hf O O Hf Hf O O O Hf O O Hf Hf Hf O Hf O O O O O Hf O O Hf Hf O Hf O O O O Hf Hf O O Hf Hf O O Zr O O O Gd Zr Gd O Zr O O O Zr O O O O Zr O Zr O", "tags": "00010011011110000011101100110101000001010110010010111111110011111000000011221221212122212111122122222211211112222122112211212112221121111212111211111111111111111111111", "positions_angstrom": [[3.497, 2.172, 6.098], [4.709, 10.22, 8.425], [0.591, 2.062, 8.46], [7.252, 2.415, 9.068], [2.102, 1.363, 6.108], [1.678, 7.81, 5.0], [3.207, 5.068, 18.097], [5.014, 5.084, 13.069], [9.574, 1.588, 8.116], [8.625, 0.423, 10.299], [6.924, 3.906, 9.499], [8.535, 5.476, 11.226], [5.797, 4.008, 10.661], [1.025, 2.388, 5.443], [9.637, 4.157, 6.191], [4.038, 8.484, 5.652], [7.383, 0.137, 8.067], [5.687, 0.768, 6.258], [6.801, 9.586, 11.59], [5.516, 5.373, 11.525], [9.53, 6.489, 10.448], [10.448, 8.305, 8.733], [4.4, 1.023, 9.328], [8.349, 4.3, 10.146], [1.365, 6.654, 7.381], [8.922, 6.267, 7.812], [8.073, 8.357, 9.607], [2.342, 7.691, 9.641], [2.509, 8.99, 5.758], [0.938, 10.271, 11.289], [2.26, 10.498, 5.233], [2.898, 0.654, 9.76], [4.19, 7.248, 8.029], [8.236, 1.189, 8.935], [9.948, 6.637, 5.465], [6.011, 10.142, 7.399], [7.526, 5.428, 5.771], [3.939, 7.37, 9.648], [5.747, 3.474, 6.173], [2.66, 1.554, 12.123], [4.978, 2.168, 6.713], [1.082, 8.192, 12.939], [9.178, 4.894, 12.574], [4.911, 2.234, 8.356], [9.001, 5.64, 6.32], [5.373, 7.728, 12.796], [5.216, 6.1, 6.133], [1.629, 1.094, 7.657], [10.214, 4.276, 13.64], [0.963, 3.523, 7.82], [5.332, 8.963, 11.803], [9.217, 7.303, 9.069], [4.324, 1.18, 12.2], [1.773, 1.031, 10.82], [0.243, 9.477, 12.519], [4.394, 6.103, 10.562], [4.727, 8.588, 10.36], [9.475, 4.091, 15.109], [6.573, 4.87, 8.226], [2.074, 9.091, 7.311], [4.416, 10.103, 12.502], [5.068, 1.369, 10.767], [0.837, 2.103, 10.064], [4.789, 2.144, 13.361], [8.207, 9.445, 10.832], [6.244, 4.941, 6.619], [4.938, 7.596, 6.661], [1.471, 7.997, 8.306], [6.199, 8.6, 6.933], [1.042, 6.544, 5.782], [1.518, 5.007, 5.498], [0.704, 3.779, 6.218], [10.003, 9.515, 19.698], [4.787, 5.567, 20.092], [6.71, 6.823, 21.996], [10.21, 4.3, 21.806], [8.598, 6.799, 18.638], [8.459, 5.708, 22.288], [8.455, 9.587, 23.742], [8.297, 0.386, 20.098], [6.709, 4.299, 21.804], [8.687, 5.652, 20.225], [3.209, 6.822, 21.998], [3.009, 10.555, 17.652], [4.959, 5.709, 22.288], [1.458, 0.46, 22.274], [8.462, 7.148, 23.808], [8.038, 8.279, 17.333], [10.208, 1.58, 21.988], [5.264, 2.944, 19.336], [8.343, 8.344, 19.952], [0.459, 2.958, 18.336], [1.206, 6.176, 16.536], [4.956, 9.588, 23.746], [4.959, 7.147, 23.811], [1.479, 5.272, 19.999], [6.706, 9.551, 21.793], [4.957, 4.334, 23.757], [10.209, 6.825, 21.986], [4.957, 1.892, 23.803], [10.209, 9.554, 21.791], [6.71, 8.298, 23.379], [7.57, 8.429, 15.522], [5.158, 10.859, 20.169], [3.209, 9.549, 21.792], [10.2, 10.066, 15.81], [10.066, 4.242, 19.687], [2.841, 2.27, 19.002], [2.67, 3.163, 15.21], [1.458, 5.708, 22.287], [10.209, 8.296, 23.373], [1.46, 4.334, 23.759], [1.458, 1.892, 23.805], [3.074, 10.663, 14.787], [3.209, 8.297, 23.379], [3.208, 1.575, 21.987], [9.681, 5.232, 17.872], [4.45, 1.204, 18.457], [10.209, 3.041, 23.386], [6.708, 3.041, 23.384], [8.126, 10.493, 15.563], [1.286, 1.137, 18.218], [8.457, 4.334, 23.761], [3.347, 7.675, 17.759], [3.207, 4.298, 21.803], [6.481, 0.447, 18.135], [5.621, 8.031, 19.046], [4.957, 0.459, 22.272], [1.454, 7.147, 23.808], [6.708, 1.575, 21.99], [7.172, 2.146, 19.584], [3.479, 4.044, 19.767], [8.458, 1.892, 23.807], [6.67, 9.471, 19.702], [1.087, 0.294, 20.021], [8.707, 2.979, 20.208], [10.67, 7.77, 18.912], [1.457, 9.587, 23.745], [1.765, 6.656, 18.304], [8.458, 0.462, 22.273], [0.237, 10.526, 13.814], [1.339, 8.918, 16.048], [6.974, 1.459, 16.376], [3.208, 3.041, 23.382], [4.962, 1.856, 16.534], [7.705, 2.723, 17.664], [3.411, 9.18, 16.035], [7.032, 6.07, 11.521], [0.842, 5.384, 14.019], [7.132, 6.59, 14.912], [0.799, 4.031, 16.38], [4.705, 3.317, 14.986], [7.61, 4.725, 16.138], [9.268, 9.059, 11.994], [1.065, 7.266, 14.698], [5.087, 5.129, 15.89], [0.437, 2.877, 13.329], [6.765, 2.966, 15.101], [5.064, 6.706, 14.457], [0.76, 1.388, 16.063], [6.933, 5.848, 17.931], [3.164, 7.429, 14.85], [9.584, 8.243, 15.009], [1.774, 1.586, 14.244], [10.151, 10.386, 17.858], [4.997, 6.352, 18.248], [5.463, 8.581, 15.649]]}, "run_times": ["melt and quench of 2 cells with the learned potential PET-MAD, 64 runs (167 atoms): 2,199 to 8,080 s each on 4 vCPUs (AMD EPYC, Intel Xeon).", "r²SCAN relaxation in VASP, 128 runs (167 atoms): 835 to 5,429 s each on 16 vCPUs (AMD EPYC, Intel Xeon).", "HSE06 single point in VASP, 4 runs (167 atoms): 1,705 to 3,071 s each on 16 vCPUs (AMD EPYC, Intel Xeon)."]}